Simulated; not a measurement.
{"formula": "Y2TiSnO7", "space_group": "Imma", "property": "quasiparticle band gap", "method": {"name": "G₀W₀ from r²SCAN with the DFT code's correction for the incomplete basis, without phonons or spin–orbit coupling, but for the values that name the coupling", "program": "The DFT code, with the basis correction from", "known_error": "In our tests on 28 compounds of Ti, V or Cr, G₀W₀ from r²SCAN with the basis correction and the self-energy's diagonal alone missed 9 measured band gaps by 0.3 eV on average (by 6% in the median) and by 0.9 at worst, and was too wide in 7 and too narrow in 2. It lay from 0.27 eV below to 2.61 eV above the 19 measured optical gaps, which excitons can lower, and differed from them by 32% in the median. Spin–orbit coupling was included in 24 of those tests."}, "notes": ["For the gap with spin–orbit coupling, each band edge is moved as the coupling moves it in r²SCAN.", "Excitons absorb light below this gap: by some tens of meV in a covalent semiconductor, by up to several tenths of an eV in an oxide, and by 1 to 4 eV where molecular ions or separate groups, such as NO₂⁻ or VO₄³⁻, hold them.", "Coordinates of k are in the reciprocal axes of the conventional cell."], "values": {"band_gap_eV": 4.95, "gap_type": "indirect", "valence_top_at": "zone-boundary point k = (0, 0, 1)", "conduction_bottom_at": "Γ", "least_direct_gap_eV": 5.12, "least_direct_gap_at": "near k = (0, 0, 0.4)", "numerical_error_eV": 0.25, "quasiparticle_weight_at_valence_top": 0.77, "quasiparticle_weight_at_conduction_bottom": 0.74, "gap_between_the_same_states_in_r²SCAN_eV": 3.39, "gap_between_the_same_states_with_bare_exchange_eV": 15.8, "band_gap_with_spin_orbit_eV": 4.95, "least_direct_gap_with_spin_orbit_eV": 5.12}, "structure": {"cell": {"a": 7.226, "b": 7.263, "c": 10.255}, "sites": [["Y", "4a", 0, 0, 0], ["Y", "4c", 0.25, 0.25, 0.25], ["Ti", "4b", 0, 0, 0.5], ["Sn", "4d", 0.25, 0.25, 0.75], ["O", "4e", 0, 0.25, 0.1265], ["O", "4e", 0, 0.25, 0.4303], ["O", "4e", 0, 0.25, 0.8435], ["O", "16j", 0.2039, 0.0354, 0.6246]], "relaxed_in": "r²SCAN", "starting_structure": "a calculated one from the Materials Project"}, "ground_state": {"method": "r²SCAN", "program": "dft", "energy_above_hull_meV_per_atom": 10, "band_gap_eV": 3.39, "band_gap_with_spin_orbit_eV": 3.39, "magnetic_order": "none"}, "notes_on_the_results": {"notes": ["On 16 k-points, with the screening and the empty bands cut off at 100 eV, G₀W₀'s gap is an unconverged 4.90 eV between the final edge states. Extrapolating the mesh, from 8 and 16 points, changes that by 0.00 eV. The DFT code's own correction for the incomplete basis, taken from two further runs on that finer mesh, one without it and one with it and with the program's own choice of bands and screening cutoff, changes it by +0.05 eV. The numerical error is about ±0.25 eV, mostly from the basis. The basis's share of that error isn't measured for this crystal, but is taken as 40% of the correction, and at least 0.25 eV.", "The compact d levels of Ti converge very slowly with the basis in GW, so where they form a band edge, the gap rests on the DFT code's correction for that basis, and may be off by a few tenths of an eV. Its accuracy isn't established for Ti, where the error may be larger.", "Spin–orbit coupling changes r²SCAN's gap by under 0.02 eV.", "As is usual, this G₀W₀ takes only the self-energy's diagonal, and linearises the quasiparticle equation. The weights Z are from the runs without the basis correction.", "The DFT code gives the quasiparticle levels and their correction for the basis, and our own scripts extrapolate them in k-points and interpolate them onto a denser mesh of k-points."]}, "run_times": {"this_property": ["G₀W₀@r²SCAN quasiparticle energies with their ground state, 2 runs (22 atoms, 701 bands, 100 eV screening cutoff): 47 s (2×2×2 k-mesh) and 74 s (16 k-points) on 4 vCPUs (Intel Xeon).", "r²SCAN single point with band energies, 2 runs (22 atoms, 48 k-points, bands at 1 k-point): 11 to 18 s each on 4 vCPUs (Intel Xeon).", "G₀W₀@r²SCAN quasiparticle energies without the basis correction, with their ground state (22 atoms, 16 k-points, 701 bands, 100 eV screening cutoff): 1.8 min on 4 vCPUs (Intel Xeon).", "G₀W₀@r²SCAN quasiparticle energies with the basis correction, with their ground state (22 atoms, 16 k-points, 503 bands, 101 eV screening cutoff): 89 s on 4 vCPUs (Intel Xeon).", "r²SCAN+SOC single point with band energies (22 atoms, 48 k-points, with a search for the band edges over many further k-points): 35 s on 16 vCPUs (Intel Xeon).", "Together these used 32 vCPU-minutes."]}}